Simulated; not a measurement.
{"formula": "SnP2O6F2", "space_group": "P-3", "property": "band gap", "method": {"name": "HSE06, without phonons or spin–orbit coupling, but for the values that name the coupling", "program": "dft"}, "notes": ["The change that spin–orbit coupling makes to the gap is from HSE06 made self-consistent with it."], "caution": "The crystal's structure or ground state is in some doubt; see the notes after the results.", "values": {"band_gap_eV": 6.64, "gap_type": "indirect", "valence_top_at": "L", "conduction_bottom_at": "Γ", "least_direct_gap_eV": 6.89, "least_direct_gap_at": "Γ", "band_gap_with_spin_orbit_eV": 6.64, "least_direct_gap_with_spin_orbit_eV": 6.89}, "structure": {"cell": {"a": 5.005, "c": 6.66}, "sites": [["Sn", "1a", 0, 0, 0], ["P", "2d", "1/3", "2/3", 0.2386], ["O", "6g", 0.0645, 0.356, 0.1785], ["F", "2d", "1/3", "2/3", 0.4699]], "relaxed_in": "r²SCAN+rVV10", "starting_structure": "a calculated one from the Open Quantum Materials Database"}, "ground_state": {"method": "r²SCAN+rVV10", "program": "dft", "energy_above_hull_meV_per_atom": 0, "band_gap_eV": 5.41, "band_gap_with_spin_orbit_eV": 5.41, "magnetic_order": "none"}, "notes_on_the_results": {"notes": ["The remaining notes are on the crystal's structure and ground state.", "The crystal's relaxation moved far from the starting structure."], "on_the_method": {"known_error": "In our tests on 19 crystals other than halides to which it gave over 6 eV, HSE06 missed the measured gap, mostly an edge of absorption, by 0.65 eV on average, and was usually too narrow."}}, "run_times": {"this_property": ["HSE06 single point with band energies (11 atoms, 36 k-points, bands at 2 k-points): 9 s on 16 vCPUs (AMD EPYC).", "HSE06 single point (11 atoms, 24 k-points): 6 s on 16 vCPUs (AMD EPYC).", "HSE06+SOC single point (11 atoms, 24 k-points): 22 s on 16 vCPUs (AMD EPYC).", "Together these used 9.9 vCPU-minutes."]}}